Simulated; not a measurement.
{"formula": "RbRu2(P2O7)2", "space_group": "P-1", "property": "relaxed structure and formation energy", "method": {"name": "r²SCAN", "program": "dft", "known_error": "On oxides and halides in our tests, it missed measured formation enthalpies by 0.07 eV per atom and volumes by 1% on average. Its competing phases and elements may have used any of our builds. Put on one zero, their energies agreed within 0.13 meV per atom in nine of ten, but about one magnetic run in fifty ended in another state."}, "notes": ["A learned potential took the relaxation's first steps, and DFT finished it. No distortion of lower symmetry was looked for, except any that an order of spins or orbitals brings, so the crystal may be unstable against one.", "The hull is built from a list of measured and predicted phases of these elements, in the same method. Most of those were relaxed by a learned potential and then loosely by DFT, which in a few left the potential's cell as it was.", "In our tests the cohesive energies of 22 transition metals missed by 0.4 eV per atom on average, and a compound carries its elements' errors in proportion.", "A label such as Ru1 counts that element's sites, in the structure's order.", "The formation energy is relative to bcc Rb, hcp Ru, black P (measured enthalpies usually start from red P or else from white P, which lies higher) and O₂ molecules.", "Our list of phases has no other structure of this formula, so none was compared.", "Its gap is called direct or indirect in the zone of the magnetic cell, which is twice as large as the crystal's primitive cell and folds its bands.", "The calculation leaves out spin–orbit coupling, which is strong on Ru, and can change or remove the moments, and with them the order and any gap.", "r²SCAN can choose the wrong magnetic order, or give one to a crystal that really has none."], "caution": "Some of these results are doubtful; see the notes after them.", "values": {"formation_energy_eV_per_atom": -2.015, "energy_above_hull_meV_per_atom": 0, "cohesive_energy_eV_per_atom": 5.19, "band_gap_eV": 0.12, "gap_is_direct": false, "least_direct_gap_eV": 0.13, "density_g_per_cm3": 3.97, "volume_Å3_per_atom": 12.65, "magnetic_order": "antiferromagnetic", "kind_of_order_is_decided_in_this_method": true, "net_moment_μB_per_formula_unit": 0.0, "dimensions_of_bonding": 3, "is_polar": false, "nearest_neighbours_Å": {"P–O": 1.5, "Ru–O": 1.97, "Rb–O": 2.63}, "neighbours": {"Rb": "10 O at 2.63 to 3.43 Å [2 more O at 4.08 Å]", "Ru1": "6 O (2 at 2.01, 2 at 2.02 and 2 at 2.06 Å) [RuO₆ octahedron, angles 86 to 94°]", "Ru2": "6 O (2 at 1.97, 2 at 1.98 and 2 at 2.03 Å) [RuO₆ octahedron]", "P1 and P2": "4 O at 1.50 to 1.61 Å", "O1 and O4": "1 P at 1.50 to 1.52 Å, 1 Ru at 2.02 to 2.06 Å (P–O–Ru 134 to 154°) and 1 Rb at 2.81 to 3.10 Å", "O2": "1 P at 1.53 Å, 1 Ru at 1.97 Å (P–O–Ru 133°) and 1 Rb at 2.63 Å", "O3": "2 P at 1.60 and 1.61 Å (130° apart)", "O5 and O6": "1 P at 1.51 to 1.53 Å and 1 Ru at 1.98 to 2.01 Å (P–O–Ru 134 to 140°)", "O7": "1 P at 1.55 Å, 1 Ru at 2.03 Å (P–O–Ru 127°) and 2 Rb at 2.98 and 3.43 Å"}, "shortest_distances_of_other_pairs_Å": {"Rb–P": 3.4, "Rb–Ru": 3.78}, "lowest_mixture_of_other_formulas": [{"formula": "RbRuP2O7", "space_group": "P2_1/c", "share_of_atoms": 0.524, "formation_energy_eV_per_atom": -2.083, "structure_is_by_analogy": true}, {"formula": "RuP2O7", "space_group": "P-1", "share_of_atoms": 0.476, "formation_energy_eV_per_atom": -1.935, "structure_is_from": "OQMD"}], "energy_above_that_mixture_meV_per_atom": -3}, "structure": {"cell": {"a": 4.816, "b": 7.274, "c": 7.887, "alpha": 91.08, "beta": 92.51, "gamma": 105.62}, "sites": [["Rb", "1a", 0, 0, 0], ["Ru", "1b", 0, 0, 0.5], ["Ru", "1e", 0.5, 0.5, 0], ["P", "2i", 0.0281, 0.6189, 0.752], ["P", "2i", 0.3815, 0.7541, 0.311], ["O", "2i", 0.0965, 0.8047, 0.6633], ["O", "2i", 0.1198, 0.3668, 0.0817], ["O", "2i", 0.1879, 0.5471, 0.3618], ["O", "2i", 0.1958, 0.8939, 0.3145], ["O", "2i", 0.3057, 0.5599, 0.7899], ["O", "2i", 0.3665, 0.2035, 0.5607], ["O", "2i", 0.4655, 0.7386, 0.1253]], "relaxed_in": "r²SCAN", "before_relaxation": {"source": "a guess, made by putting other elements into another crystal's structure, and relaxing or resizing it with learned potentials", "space_group": "P-1", "cell": {"a": 4.822, "b": 7.206, "c": 7.972, "alpha": 90.54, "beta": 92.61, "gamma": 105.4}, "sites": [["Rb", "1a", 0, 0, 0], ["Ru", "1b", 0, 0, 0.5], ["Ru", "1e", 0.5, 0.5, 0], ["P", "2i", 0.025, 0.6142, 0.7491], ["P", "2i", 0.3818, 0.7582, 0.307], ["O", "2i", 0.0956, 0.8004, 0.6566], ["O", "2i", 0.124, 0.3667, 0.0886], ["O", "2i", 0.1947, 0.5505, 0.3637], ["O", "2i", 0.1971, 0.8999, 0.3148], ["O", "2i", 0.2965, 0.5494, 0.7873], ["O", "2i", 0.3624, 0.1952, 0.5675], ["O", "2i", 0.4594, 0.7418, 0.124]]}}, "notes_on_the_results": {"notes": ["Through its 6 O, each Ru shares corners with 6 P. Through its 4 O, each P shares corners with 3 Ru and 1 P (P–O–P 130°). That count leaves out Rb.", "The relaxed crystal is itself among the listed phases, one built by analogy with a form of NaRu₂P₄O₁₄.", "Without a U, the gap in r²SCAN of a compound with moments on an open d shell can be several times too narrow."]}, "run_times": {"relaxation_and_ground_state": ["The learned potential PET-MAD, first guess at the structure, which DFT may not use (21 atoms): 28 s on 4 vCPUs (AMD EPYC).", "r²SCAN single point, 23 runs: from 8 s (21 atoms, 40 k-points, spin-polarised) to 1.9 min (42 atoms, 192 k-points, spin-polarised) on 16 vCPUs, summing to 13 min.", "r²SCAN relaxation, 3 runs (spin-polarised): from 1.8 min (21 atoms, 144 k-points, 12 steps) to 3.4 min (42 atoms, 72 k-points, 8 steps) on 16 vCPUs (Intel Xeon), summing to 8.3 min.", "r²SCAN single point with band energies, 3 runs (42 atoms, 192 k-points, spin-polarised): from 2.8 min (bands at 52 k-points) to 4.6 min (bands at 155 k-points) on 16 vCPUs (Intel Xeon), summing to 10 min.", "Together these used 8.6 vCPU-hours."]}}